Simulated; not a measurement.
{"formula": "CsMo2O2(PO4)(P2O7)", "space_group": "P2/c", "property": "effective masses", "method": {"name": "r²SCAN+U without spin–orbit coupling or phonons, as the bare bands' conductivity masses, averaged over each edge's carriers at 300 K", "program": "The DFT code and BoltzTraP2 26.3.1"}, "notes": ["A carrier's mass is the harmonic mean over directions.", "The distance to the next band is the least at one k-point, among the states within 0.1 eV of the edge.", "The moments are held in their order, which a real crystal may have lost at 300 K. Another order, even of nearly the same energy, can halve or double a heavy mass.", "Values are capped at 50 mₑ. A heavier mass is only rough, and the interpolation's noise can make it far too light.", "These masses can depend strongly on the U, and with the same U two codes differed by a quarter in one of our tests. Real carriers in such a crystal may hop as small polarons, which are left out.", "Coordinates of k are in the reciprocal axes of the conventional cell.", "The remaining notes are on the crystal's structure and ground state.", "The gap in r²SCAN+U may be too narrow, but a U on Mo or W can also open a gap in a crystal that is really a metal.", "r²SCAN+U can choose the wrong magnetic order, or give one to a crystal that really has none.", "A U can give moments to a compound with one d electron that really has none, as it does the metal SrVO₃, and VO₂, whose ions really pair."], "caution": "Some of these results are doubtful; see the notes after them.", "structure": {"cell": {"a": 7.66, "b": 8.481, "c": 9.033, "beta": 101.32}, "sites": [["Cs", "2e", 0, 0.2016, 0.25], ["Mo", "4g", 0.2842, 0.2339, 0.9309], ["P", "2f", 0.5, 0.0462, 0.25], ["P", "4g", 0.3501, 0.4394, 0.6355], ["O", "2f", 0.5, 0.4649, 0.25], ["O", "4g", 0.0784, 0.1601, 0.9146], ["O", "4g", 0.2372, 0.3562, 0.7329], ["O", "4g", 0.2369, 0.4385, 0.0377], ["O", "4g", 0.3735, 0.1513, 0.14], ["O", "4g", 0.384, 0.0516, 0.8342], ["O", "4g", 0.4457, 0.3277, 0.5483]], "relaxed_in": "r²SCAN+U (U = 2.7 eV on Mo)", "starting_structure": "a calculated one from the Materials Project"}, "values": {"electron_mass_mₑ": 24, "electron_masses_by_direction_mₑ": {"at 5° from a": 11, "at 5° from the normal to the ab plane": 31, "along b": "over 50"}, "electron_density_of_states_mass_mₑ": 15, "effective_density_of_conduction_states_at_300_K_per_cm3": 1.5e+21, "conduction_bottom_at": "zone-boundary point k = (0, 0.5, 0.5)", "distance_to_the_next_conduction_band_of_its_spin_eV": 0.0, "hole_mass_mₑ": 21, "hole_masses_by_direction_mₑ": {"along c": 11, "along b": 19, "normal to the bc plane": "over 50"}, "hole_density_of_states_mass_mₑ": 12, "effective_density_of_valence_states_at_300_K_per_cm3": 1.1e+21, "valence_top_at": "zone-boundary point k = (0, 0.5, 0)", "distance_to_the_next_valence_band_of_its_spin_eV": 0.0}, "ground_state": {"method": "r²SCAN+U", "program": "dft", "energy_above_hull_meV_per_atom": 0, "magnetic_order": "antiferromagnetic"}, "notes_on_the_results": {"notes": ["The conduction band comes within 0.02 eV of its bottom at the zone-boundary point k = (0, 0.5, 0) too.", "Electrons, whose edge lies at the zone-boundary point k = (0, 0.5, 0.5): 11.3 mₑ at 5° from a, 31.0 at 5° from the normal to the ab plane and 330 along b, with a harmonic mean of 24.2. Their band comes within 0.02 eV of that edge at the zone-boundary point k = (0, 0.5, 0), where the gap counts as direct. Their density-of-states mass, with all bands and valleys, is 15.2 mₑ. At the edge's own wavevector, the next band of its spin lies 0.07 eV higher. Among the states within 0.1 eV of the edge, that vertical distance falls to zero.", "Holes, whose edge lies at the zone-boundary point k = (0, 0.5, 0): 11.2 mₑ along c, 19.1 along b and 1200 normal to the bc plane, with a harmonic mean of 21.1. Their density-of-states mass, with all bands and valleys, is 12.1 mₑ. At the edge's own wavevector, the next band of its spin lies 0.16 eV lower. Among the states within 0.1 eV of the edge, that vertical distance falls to zero.", "HSE06 puts the conduction bottom at Γ, so the electrons' masses may differ from these."], "on_the_method": {"known_error": "We have no test on magnets or on bands as narrow as its electrons' and holes', whose masses depend strongly on the functional and the U, and whose real carriers often hop as small polarons."}}, "run_times": {"this_property": ["r²SCAN+U single point with band energies, 5 runs (38 atoms, 72 k-points, spin-polarised): from 75 s (bands at 1 k-point) to 6.1 min (bands at 320 k-points) on 16 vCPUs (AMD EPYC), summing to 17 min.", "BoltzTraP2, band interpolation and Boltzmann transport (38 atoms, 12 bands, 121 irreducible k-points): 4 s on 4 vCPUs (AMD EPYC).", "Together these used 4.6 vCPU-hours."]}}